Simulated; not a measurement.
{"formula": "Tl2Cu2Hf3Se8", "space_group": "C2/m", "property": "effective masses", "method": {"name": "r²SCAN+rVV10 without spin–orbit coupling or phonons, as the bare bands' conductivity masses, averaged over each edge's carriers at 300 K", "program": "The DFT code and BoltzTraP2 26.3.1", "known_error": "In our tests against HSE06 with spin–orbit coupling, r²SCAN's mean masses were 8% off for the electrons of 12 semiconductors and 13% off for the holes of nine, which were mostly too light."}, "notes": ["A carrier's mass is the harmonic mean over directions.", "The distance to the next band is the least at one k-point, among the states within 0.1 eV of the edge.", "Spin–orbit coupling on its heavy atoms can change the masses markedly.", "Values are capped at 50 mₑ. A heavier mass is only rough, and the interpolation's noise can make it far too light.", "Coordinates of k are in the reciprocal axes of the conventional cell.", "The remaining notes are on the crystal's structure and ground state.", "r²SCAN+rVV10 puts Cu's and Ag's filled d levels too high, so such a compound's gap is typically 0.6 to 1.1 eV too narrow, and can close."], "caution": "Some of these results are doubtful; see the notes after them.", "values": {"electron_mass_mₑ": 0.63, "electron_masses_by_direction_mₑ": {"along b": 0.25, "at 6° from the normal to the ab plane": 1.9, "at 6° from a": 3.6}, "electron_density_of_states_mass_mₑ": 1.0, "effective_density_of_conduction_states_at_300_K_per_cm3": 2.5e+19, "conduction_bottom_at": "zone-boundary point k = (0, 0, 0.5)", "distance_to_the_next_conduction_band_eV": 0.04, "hole_mass_mₑ": 0.52, "hole_masses_by_direction_mₑ": {"along b": 0.23, "at 6° from the normal to the ab plane": 0.7, "at 6° from a": "over 50"}, "hole_density_of_states_mass_mₑ": 1.7, "effective_density_of_valence_states_at_300_K_per_cm3": 5.6e+19, "valence_top_at": "Γ", "distance_to_the_next_valence_band_eV": 0.16}, "structure": {"cell": {"a": 14.462, "b": 3.8, "c": 14.325, "beta": 113.88}, "sites": [["Tl", "4i", 0.1676, 0, 0.8009], ["Cu", "4i", 0.4586, 0, 0.8025], ["Hf", "2a", 0, 0, 0], ["Hf", "4i", 0.1562, 0, 0.3802], ["Se", "4i", 0.1448, 0, 0.1901], ["Se", "4i", 0.2003, 0, 0.5807], ["Se", "4i", 0.3906, 0, 0.041], ["Se", "4i", 0.4814, 0, 0.6452]], "relaxed_in": "r²SCAN+rVV10", "starting_structure": "a calculated one from the Materials Project"}, "ground_state": {"method": "r²SCAN+rVV10", "program": "dft", "energy_above_hull_meV_per_atom": 0, "magnetic_order": "none"}, "notes_on_the_results": {"notes": ["Holes, whose edge lies at Γ: 0.23 mₑ along b, 0.70 at 6° from the normal to the ab plane and 490 at 6° from a, with a harmonic mean of 0.52. Their density-of-states mass, with all bands and valleys, is 1.70 mₑ. At the edge's own wavevector, the next band lies 0.36 eV lower. Among the states within 0.1 eV of the edge, that vertical distance falls to about 0.16 eV.", "With spin–orbit coupling the valence top is at a point near k = (0.44, 0, −0.22), so the holes' masses may differ from these."]}, "run_times": {"this_property": ["r²SCAN+rVV10 single point with band energies, 6 runs (15 atoms, 80 k-points): from 10 s (bands at 1 k-point) to 48 s (bands at 320 k-points) on 16 vCPUs (AMD EPYC), summing to 3.2 min.", "BoltzTraP2, band interpolation and Boltzmann transport (15 atoms, 7 bands, 508 irreducible k-points): 7 s on 4 vCPUs (AMD EPYC).", "Together these used 52 vCPU-minutes."]}}